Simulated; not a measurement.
{"formula": "K3SnSb3", "space_group": "Cm", "property": "effective masses", "method": {"name": "r²SCAN+rVV10 without spin–orbit coupling or phonons, as the bare bands' conductivity masses, averaged over each edge's carriers at 300 K", "program": "The DFT code and BoltzTraP2 26.3.1", "known_error": "Our tests don't cover masses that fail their checks, or that are from a gap under 0.1 eV."}, "caution": "Some of these results are doubtful; see the notes after them.", "structure": {"cell": {"a": 17.636, "b": 4.295, "c": 6.925, "beta": 95.69}, "sites": [["K", "2a", 0, 0, 0], ["K", "2a", 0.287, 0, 0.7401], ["K", "2a", 0.584, 0, 0.495], ["Sn", "2a", 0.2031, 0, 0.2533], ["Sb", "2a", 0.3677, 0, 0.2367], ["Sb", "2a", 0.6639, 0, 0.987], ["Sb", "2a", 0.9188, 0, 0.493]], "relaxed_in": "r²SCAN+rVV10", "starting_structure": "a calculated one from the Materials Project"}, "values": {"electron_mass_mₑ": null, "hole_mass_mₑ": null}, "ground_state": {"method": "r²SCAN+rVV10", "program": "dft", "energy_above_hull_meV_per_atom": 14, "magnetic_order": "none"}, "notes_on_the_results": {"notes": ["Carrier masses, by BoltzTraP2 on the DFT code's bands in r²SCAN+rVV10 without spin–orbit coupling, whose gap is 0.05 eV. They are averaged over the carriers in all of a band edge's valleys at 300 K, with one relaxation time. Below, k is in the reciprocal axes of the conventional cell. The figures in these notes are only a guide, and aren't given as values.", "Electrons, whose edge lies at a point near k = (0.05, 0, −0.44): 0.17 mₑ along b, 0.51 at 13° from [101] and 0.90 at 30° from c, with a harmonic mean of 0.34. Their density-of-states mass, with all bands and valleys, is 0.55 mₑ. At the edge's own wavevector, the next band lies 1.05 eV higher. Among the states within 0.1 eV of the edge, that vertical distance falls to about 0.86 eV.", "Holes, whose edge lies at a point near k = (0, 0.05, 0.5): 0.17 mₑ along [10−1], 0.34 along b and 0.41 at 21° from the normal to the ab plane, with a harmonic mean of 0.27. Their density-of-states mass, with all bands and valleys, is 0.40 mₑ. At the edge's own wavevector, the next band lies 1.00 eV lower. Among the states within 0.1 eV of the edge, that vertical distance falls to about 0.90 eV.", "With a gap under 0.1 eV the masses are unsure, since a slight error in the levels could close it, or change a light mass greatly.", "The remaining notes are on the crystal's structure and ground state.", "In r²SCAN+rVV10, a gap as narrow as this crystal's is often half the real one, or less."]}, "run_times": {"this_property": ["r²SCAN+rVV10 single point with band energies, 6 runs (7 atoms, 135 k-points): from 10 s (bands at 58 k-points) to 44 s (bands at 320 k-points) on 16 vCPUs (Intel Xeon), summing to 2.2 min.", "r²SCAN+rVV10 single point with band energies (7 atoms, 135 k-points, bands at 1 k-point): 20 s on 4 vCPUs (Intel Xeon).", "BoltzTraP2, band interpolation and Boltzmann transport (7 atoms, 2 bands, 679 irreducible k-points): 24 s on 4 vCPUs (AMD EPYC).", "Together these used 38 vCPU-minutes."]}}